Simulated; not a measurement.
{"formula": "La2Y3Ge4", "space_group": "P2_1/c", "property": "plasma frequency and Fermi velocity", "method": {"name": "r²SCAN", "program": "The DFT code and BoltzTraP2 26.3.1", "known_error": "In our tests on 28 metals, its plasma frequencies missed the measured ones by 13% in the median and were mostly too high, most of all in the magnets Fe and FeSn, at 1.7 and 2.6 times the measured."}, "notes": ["BoltzTraP2 interpolated the bands from 361 irreducible k-points. The sums over the Fermi surface are at 300 K, without spin–orbit coupling. The plasma frequency is Drude's, unscreened. All electrons are taken to have one mean free path λ, which isn't calculated. Correlations that make electrons heavier are left out.", "These are the figures of the magnetic order that is given, and can change much with that order."], "caution": "The crystal's structure or ground state is in some doubt; see the notes after the results.", "values": {"plasma_frequency_eV": 1.62, "rms_fermi_velocity_1e5_m_per_s": 2.3, "resistivity_times_mean_free_path_1e-16_ohm_m2": 48.3, "lowest_plasma_frequency_eV": 1.0, "highest_plasma_frequency_eV": 1.98, "resistivity_times_mean_free_path_along_best_axis_1e-16_ohm_m2": 34.0, "resistivity_times_mean_free_path_along_worst_axis_1e-16_ohm_m2": 95.9, "spin_polarisation_of_current_percent": 18}, "structure": {"cell": {"a": 8.118, "b": 7.934, "c": 7.82, "beta": 112.11}, "sites": [["La", "4e", 0.3032, 0.1811, 0.437], ["Y", "2a", 0, 0, 0], ["Y", "4e", 0.2628, 0.6603, 0.2704], ["Ge", "4e", 0.0033, 0.1273, 0.6266], ["Ge", "4e", 0.4078, 0.5405, 0.6695]], "relaxed_in": "r²SCAN", "starting_structure": "a calculated one from the Alexandria database"}, "ground_state": {"method": "r²SCAN", "program": "dft", "energy_above_hull_meV_per_atom": 0, "magnetic_order": "ferromagnetic", "kind_of_order_is_decided_in_this_method": false}, "notes_on_the_results": {"notes": ["The plasma frequency is 1.98 eV along b, 1.74 at 8° from c and 1.00 at 8° from the normal to the bc plane, with a root mean square of 1.62.", "The resistivity times λ is 34.0 × 10⁻¹⁶ Ω m² along b, 45.0 at 6° from c and 95.9 at 6° from the normal to the bc plane, with a harmonic mean of 48.3.", "The mean plasma frequency is 1.25 eV for the majority spin and 1.04 eV for the minority spin, which add in squares. In these sums the two spins have 0.16 and 0.34 states per eV and atom, with root-mean-square velocities of 3.14 and 1.78 × 10⁵ m/s. With one relaxation time, the current's spin polarisation is 18%, in favour of the majority spin.", "The remaining notes are on the crystal's structure and ground state.", "The magnetic order is undecided, since no order with opposed spins was tried. DFT often gives a metal weak moments that the real one lacks, so this one's may not be real."]}, "run_times": {"this_property": ["r²SCAN single point with band energies, 5 runs (18 atoms, 192 k-points, spin-polarised): from 70 s (bands at 56 k-points) to 2.4 min (bands at 320 k-points) on 16 vCPUs (AMD EPYC), summing to 9.3 min.", "BoltzTraP2, band interpolation and Boltzmann transport, 3 runs (18 atoms, 16 bands): from 4 s (56 irreducible k-points) to 6 s (361 irreducible k-points) on 4 vCPUs (Intel Xeon), summing to 14 s.", "Together these used 2.5 vCPU-hours."]}}